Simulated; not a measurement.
{"formula": "Mg3PN", "space_group": "R-3c", "property": "phonon spectrum", "method": {"name": "harmonic phonons by finite displacements in r²SCAN", "program": "Our DFT code for the forces and phonopy 4.13 for the interpolation, with our own scripts for the force constants and sums", "known_error": "In our tests of r²SCAN, 11 of 136 crystals with a measured structure had an imaginary mode, and in 7 crystals whose lowest mode was at 20i to 73i cm⁻¹, VASP's lay within 9 cm⁻¹ of it."}, "notes": ["The force constants are from frozen waves at 4 distinct wavevectors, on a superlattice that is at least 11 Å across.", "The LO–TO splitting is from Born charges and ε∞ found by perturbation theory in our DFT code with r²SCAN.", "The optical frequencies at Γ are without the shift of the longitudinal modes.", "The zone's boundary is listed only where a wave doubles the cell.", "The dispersion's lines are in the reciprocal axes of the conventional cell, and run from Γ up to the wave that doubles the primitive cell. A point with * is interpolated, which is least sure for the lowest branches, and can make a real mode imaginary. At ζ = 0 the longitudinal modes have their shift for that direction. A mode with * that lies below the lowest calculated one may be the interpolation's own error.", "A negative frequency is an imaginary one.", "Wavevectors q are in the reciprocal axes of the conventional cell.", "The remaining notes are on the crystal's structure and ground state.", "The gap in r²SCAN is typically 20 to 30% too narrow, by our tests."], "caution": "Some of these results are doubtful; see the notes after them.", "values": {"has_imaginary_modes": true, "most_imaginary_frequency_cm-1": -46, "most_imaginary_at": "Γ", "highest_frequency_cm-1": 637, "optical_frequencies_at_gamma_cm-1": [-46, -46, 139, 140, 146, 146, 202, 230, 244, 244, 271, 271, 278, 296, 296, 327, 341, 341, 347, 347, 502, 530, 535, 535, 557, 562, 562], "highest_longitudinal_frequency_at_gamma_cm-1": 637, "frequencies_at_zone_boundary_cm-1": {"q = (0, 1/2, 1)": [-25, 118, 129, 150, 151, 172, 183, 187, 191, 203, 209, 214, 234, 257, 269, 281, 288, 297, 338, 339, 351, 392, 414, 486, 513, 517, 559, 566, 568, 606], "q = (1/2, 0, 1/2)": [87, 87, 107, 107, 122, 122, 175, 175, 217, 217, 233, 233, 239, 239, 277, 277, 320, 320, 332, 332, 342, 342, 425, 425, 542, 542, 546, 546, 588, 588], "q = (0, 0, 3/2)": [98, 98, 98, 98, 182, 182, 204, 204, 228, 228, 228, 228, 267, 267, 267, 267, 275, 275, 338, 338, 338, 338, 411, 411, 546, 546, 546, 546, 582, 582]}, "dispersion_cm-1": {"(ζ, 0, 0)": {"ζ = 0": [-46, -46, 0, 0, 0, 139, 140, 146, 160, 202, 230, 244, 271, 271, 278, 296, 296, 310, 327, 341, 341, 347, 383, 502, 530, 535, 535, 557, 562, 637], "ζ = 1/8*": [-50, -21, 39, 47, 66, 135, 141, 144, 166, 201, 219, 242, 269, 276, 276, 289, 304, 316, 327, 339, 342, 347, 385, 492, 532, 536, 544, 555, 560, 633], "ζ = 3/4*": [83, 104, 104, 127, 141, 163, 170, 178, 189, 209, 231, 242, 251, 255, 278, 282, 310, 316, 329, 330, 337, 349, 412, 433, 522, 531, 553, 565, 573, 607], "ζ = 3/2": [-25, 118, 129, 150, 151, 172, 183, 187, 191, 203, 209, 214, 234, 257, 269, 281, 288, 297, 338, 339, 351, 392, 414, 486, 513, 517, 559, 566, 568, 606]}, "(ζ, ζ, 0)": {"ζ = 0": [-46, -46, 0, 0, 0, 139, 140, 146, 160, 202, 230, 244, 271, 271, 278, 296, 296, 310, 327, 341, 341, 347, 383, 502, 530, 535, 535, 557, 562, 637], "ζ = 1/12*": [-50, 19, 43, 53, 76, 133, 142, 143, 167, 200, 218, 238, 271, 275, 277, 294, 298, 320, 326, 339, 342, 346, 386, 489, 532, 537, 546, 555, 560, 631], "ζ = 1/3*": [63, 104, 132, 137, 146, 153, 158, 169, 178, 194, 203, 231, 269, 269, 278, 279, 309, 319, 333, 337, 343, 348, 432, 437, 526, 553, 559, 564, 576, 577], "ζ = 1/2": [-25, 118, 129, 150, 151, 172, 183, 187, 191, 203, 209, 214, 234, 257, 269, 281, 288, 297, 338, 339, 351, 392, 414, 486, 513, 517, 559, 566, 568, 606]}, "(0, 0, ζ)": {"ζ = 0": [-46, -46, 0, 0, 0, 140, 146, 146, 202, 230, 244, 244, 271, 271, 273, 278, 296, 296, 341, 341, 347, 347, 350, 502, 530, 535, 535, 562, 562, 632], "ζ = 3/4*": [58, 58, 84, 84, 137, 155, 175, 175, 186, 220, 251, 251, 261, 261, 272, 288, 288, 289, 332, 332, 353, 353, 375, 452, 518, 518, 541, 572, 572, 630], "ζ = 3/2": [98, 98, 98, 98, 182, 182, 204, 204, 228, 228, 228, 228, 267, 267, 267, 267, 275, 275, 338, 338, 338, 338, 411, 411, 546, 546, 546, 546, 582, 582]}}, "density_of_states": {"bin_width_cm-1": 40, "percent_of_modes": [1, 3, 6, 10, 12, 8, 11, 8, 14, 1, 4, 2, 1, 11, 7, 2], "percent_imaginary": 0.6}, "mean_frequency_cm-1": null, "zero_point_energy_meV_per_atom": null, "vibrational_entropy_J_per_K_mol_atoms": null, "isochoric_heat_capacity_J_per_K_mol_atoms": null}, "structure": {"cell": {"a": 5.902, "c": 14.311}, "sites": [["Mg", "18e", 0.4481, 0, 0.25], ["P", "6a", 0, 0, 0.25], ["N", "6b", 0, 0, 0]], "relaxed_in": "r²SCAN", "starting_structure": "a calculated one from the Alexandria database"}, "ground_state": {"method": "r²SCAN", "program": "our DFT code", "energy_above_hull_meV_per_atom": 0, "magnetic_order": "none"}, "notes_on_the_results": {"notes": ["There are imaginary modes at 2 of the 4 wavevectors that were calculated. The lowest calculated mode is 46i cm⁻¹ at Γ. It has 98% of its kinetic energy on Mg. Mg moves furthest. So the crystal would distort at 0 K, unless zero-point motion prevents it. Heat can make such a structure stable, which harmonic phonons can't show.", "The sums over the modes don't count as values, since they need every mode to be real. With every imaginary mode, which is 0.6% of all, taken as a real one of the same size, the sums over the zone give a mean frequency of 304 cm⁻¹, a zero-point energy of 56.6 meV per atom, and at 298 K an entropy of 22.0 and a heat capacity of 20.4 J/(K·mol of atoms). The lowest gap in the spectrum runs from 502 to 513 cm⁻¹."]}, "run_times": {"this_property": ["Our DFT code, r²SCAN single point, 9 runs (10 atoms, 6×6×6 k-mesh): 11 to 33 s each on 4 vCPUs (Intel Xeon), summing to 4.5 min.", "Our DFT code, r²SCAN single point, 21 runs (20 atoms, 108 k-points): 8 to 31 s each on 16 vCPUs, summing to 6.7 min.", "Our DFT code, r²SCAN DFPT permittivity and Born charges with their ground state (10 atoms, 5×5×5 k-mesh, further k-points of its own for the field's response): 13 s on 16 vCPUs (Intel Xeon).", "phonopy, phonon spectrum and thermal properties from given force constants (10 atoms): 2 s on 4 vCPUs (AMD EPYC).", "phonopy, phonon density of states from given force constants (10 atoms): 2 s on 4 vCPUs (AMD EPYC).", "phonopy, phonon dispersion from given force constants (10 atoms): 2 s on 4 vCPUs (AMD EPYC).", "Together these used 2.1 vCPU-hours."]}}